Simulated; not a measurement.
{"material": "TiN(001) on ZrO₂(110) (polar orthorhombic hafnia structure)", "family": "metal films on oxides and halides", "design": {"metal": "TiN(001)", "substrate": "o-ZrO2(110)"}, "interface": "TiN(001) on ZrO₂(110) (polar orthorhombic hafnia structure)", "metal_structure": "rock salt", "model": "A clean film on a clean face, at 0 K. It is strained to a common cell with at least six of its atoms to a layer, and never to a smaller one or a multiple of that, even where the two lattices match, so it usually meets the face at many different sites. The work of adhesion is the work to part them, or twice the metal's surface energy if that is less. The contact angle follows from it by the Young–Dupré equation.", "method": "r²SCAN+rVV10 with PAW at 450 eV, in the DFT code. The learned potential PET-MAD searched for the face's reconstruction and the film's placing, and DFT relaxed the lowest that it found, with the ceramic's lower half held and the film's outer layers rigid. There is no dipole correction. Each material's crystal and surface energy, and an insulator's band edges, were calculated once beforehand, and aren't among this design's timed runs.", "check_against_measurements": {"summary": "The work of adhesion was compared with published wetting, mostly read at second hand (Harding 1970, Ogino 1973, Li 1992, Gladkikh 2015, and others). Nearly all is of liquid drops, whose works were divided by 0.78, the median ratio of the liquids' measured tensions to the calculated surface energies. On 46 pairs, changes were 0.73 J/m² off, against 0.84 for predicting none, but changes of substrate alone were no better than predicting none, and Fe, Co and Ni on silica came out about 1 J/m² too low. So the least change is supported only for a change of metal. A single contact angle, fitted to all pairs, does better, at 0.60. Pairs that reacted in the laboratory were left out, though some are allowed here, such as Ti on MgO. The angle was not scored, and the height and the barrier are unchecked. Three pairs that were found later, on Y₂O₃ and BaTiO₃, were missed by 0.4 to 0.6 J/m², and leave those figures nearly as they are. Only 16 of the listed crystals were compared, so the rest are unchecked, as are films of Sb, Bi and compounds.", "properties": {"work of adhesion": {"bar": "missed, with an error in a change of 0.73 J/m² where at most 0.45 was allowed, and 73% of signs right where 80% were needed", "least_change_taken_as_resolved": "0.8 J/m²"}}, "failed": {"a work of adhesion's change between two substrates": "an error in a change of 0.68 J/m², against a bar of 0.45 and 0.60 for predicting no change"}}, "known_limit": "The work to part is the strained film's, while the metal's surface energy is the unstrained one. The contact angle, the cap on the work of adhesion and any interface energy therefore mix the two, and may be biased where the strain changes the film's area by over 5%, as it does in this cell. The size of that bias wasn't calculated.", "warnings": ["The film is perfectly ordered, and none of its elements is let gather at a face. Its contact angle is only formal."], "work_of_adhesion_J_per_m2": 1.49, "work_to_part_J_per_m2": 1.49, "work_to_part_before_sides_relax_J_per_m2": 2.47, "work_to_part_by_PET_MAD_J_per_m2": 0.89, "given_back_as_sides_relax_J_per_m2": {"film": 0.39, "ceramic": 0.59}, "contact_angle_degrees": 100, "metal_surface_energy_J_per_m2": 1.78, "ceramic_surface_energy_mean_of_both_faces_J_per_m2": 1.87, "first_layer_above_highest_ceramic_atom_angstrom": 2.04, "first_layer_to_nearest_ceramic_atom": {"N–O": {"least_angstrom": 2.51, "mean_angstrom": 2.75, "film_atoms": 9, "film_atoms_near_the_least": 6, "near_means_within_angstrom": 0.35}, "N–Zr": {"least_angstrom": 2.27, "mean_angstrom": 2.99, "film_atoms": 9, "film_atoms_near_the_least": 4, "near_means_within_angstrom": 0.35}, "Ti–O": {"least_angstrom": 1.92, "mean_angstrom": 2.56, "film_atoms": 9, "film_atoms_near_the_least": 3, "near_means_within_angstrom": 0.35}, "Ti–Zr": {"least_angstrom": 2.95, "mean_angstrom": 3.14, "film_atoms": 9, "film_atoms_near_the_least": 7, "near_means_within_angstrom": 0.35}}, "in_the_top_angstrom_of_a_cell_of_the_bare_face": "4 O and 2 Zr", "area_angstrom2": 74.3, "film_principal_strains": [-0.0059, -0.0695], "angle_as_laid_between_film_shortest_in_plane_bond_and_face_shortest_repeat_degrees": 11.6, "k_mesh": [3, 3, 1], "electron_barrier_with_HSE06_edges_eV": 1.58, "ceramic_HSE06_gap_on_its_mesh_eV": 5.52, "barrier_range_over_the_middle_atoms_eV": 0.51, "barrier_definition": "The bulk's HSE06 conduction edge, lined up on the electrostatic potential at the slab's middle atoms, less the slab's r²SCAN+rVV10 Fermi level. The range is the span of those atoms' line-ups. That span is between single sites of a thin, relaxed slab, and isn't the mean's error. In 173 test designs the innermost atoms alone moved the mean by at most about 0.25 eV.", "bulk_HSE06_and_r2SCAN_edges_seconds_on_16_CPUs": 137, "crystals": ["ZrO₂ is indexed in Pca21, with a = 5.271 Å, b = 5.061 Å, c = 5.084 Å, as DFT relaxed it. It started from the Materials Project's entry mp-556605, which PET-MAD relaxed first."], "structure_relaxed_by_PET_MAD": {"cell_angstrom": [[-7.308, 5.084, 0.0], [-7.308, -5.084, 0.0], [0.0, 0.0, 29.193]], "elements": ["O", "O", "O", "O", "O", "O", "Zr", "Zr", "Zr", "Zr", "O", "O", "O", "O", "Zr", "Zr", "Zr", "Zr", "O", "O", "O", "O", "O", "O", "O", "O", "O", "O", "O", "O", "Zr", "Zr", "Zr", "Zr", "O", "O", "O", "O", "Zr", "Zr", "Zr", "Zr", "O", "O", "O", "O", "O", "O", "O", "O", "O", "O", "O", "O", "Zr", "Zr", "Zr", "Zr", "O", "O", "O", "O", "Zr", "Zr", "Zr", "Zr", "O", "O", "O", "O", "O", "O", "Ti", "Ti", "Ti", "Ti", "Ti", "Ti", "Ti", "Ti", "Ti", "N", "N", "N", "N", "N", "N", "N", "N", "N", "Ti", "Ti", "Ti", "Ti", "Ti", "Ti", "Ti", "Ti", "Ti", "N", "N", "N", "N", "N", "N", "N", "N", "N", "Ti", "Ti", "Ti", "Ti", "Ti", "Ti", "Ti", "Ti", "Ti", "N", "N", "N", "N", "N", "N", "N", "N", "N", "Ti", "Ti", "Ti", "Ti", "Ti", "Ti", "Ti", "Ti", "Ti", "N", "N", "N", "N", "N", "N", "N", "N", "N"], "positions_angstrom": [[-2.486, 1.207, 5.5], [-9.794, 1.207, 5.5], [-6.895, 3.432, 5.522], [-6.895, -1.652, 5.522], [-9.684, -1.245, 5.686], [-2.376, -1.245, 5.686], [-4.077, 0.016, 5.941], [-11.385, 0.016, 5.941], [-0.707, -0.075, 5.969], [-8.015, -0.075, 5.969], [-5.995, 0.846, 6.035], [-13.302, 0.846, 6.035], [-11.787, -1.805, 6.818], [-4.48, -1.805, 6.818], [-9.81, -2.55, 7.251], [-9.81, 2.534, 7.251], [-6.332, 2.565, 7.267], [-6.332, -2.519, 7.267], [-8.114, -3.813, 7.598], [-8.114, 1.271, 7.598], [-3.681, 0.742, 7.717], [-10.989, 0.742, 7.717], [-8.056, -1.252, 7.718], [-8.056, 3.832, 7.718], [-5.965, 1.264, 9.092], [-5.965, -3.821, 9.092], [-10.411, -1.83, 9.13], [-3.103, -1.83, 9.13], [-5.863, 3.813, 9.201], [-5.863, -1.271, 9.201], [-0.378, 0.022, 9.422], [-7.686, 0.022, 9.422], [-4.197, -0.018, 9.591], [-11.505, -0.018, 9.591], [-2.206, 0.711, 10.001], [-9.514, 0.711, 10.001], [-7.999, -1.796, 10.523], [-7.98, 3.264, 10.499], [-6.013, 2.545, 10.872], [-6.02, -2.552, 10.87], [-9.817, -2.546, 11.022], [-9.817, 2.536, 11.015], [-4.371, 1.248, 11.264], [-11.711, 1.234, 11.29], [-7.097, 0.757, 11.35], [-7.15, -4.331, 11.383], [-11.519, -1.291, 11.419], [-4.252, -1.3, 11.365], [-2.28, 1.301, 12.807], [-9.574, 1.251, 12.719], [-6.485, 3.344, 12.797], [-6.539, -1.824, 12.784], [-9.373, -1.292, 12.908], [-2.057, -1.289, 12.806], [-3.91, -0.056, 13.044], [-11.181, -0.014, 13.141], [-0.422, -0.028, 13.164], [-7.674, -0.017, 13.128], [-5.605, 0.728, 13.757], [-12.979, 0.617, 13.841], [-11.442, -1.83, 14.526], [-4.228, -1.925, 14.2], [-9.477, -2.528, 14.54], [-9.545, 2.504, 14.52], [-6.142, 2.589, 14.619], [-6.136, -2.572, 14.611], [-7.871, -3.768, 14.697], [-7.794, 1.369, 14.52], [-3.074, 0.362, 14.996], [-10.248, 0.617, 15.054], [-7.684, -1.252, 15.026], [-7.862, 3.712, 15.059], [-9.754, 0.698, 17.036], [-12.083, 2.449, 17.44], [-13.749, 0.184, 17.405], [-15.37, -2.029, 17.258], [-14.62, 4.136, 17.206], [-16.158, 1.837, 17.515], [-17.822, -0.27, 16.734], [-11.349, -1.523, 17.385], [-20.24, 1.26, 17.478], [-16.642, 3.799, 17.158], [-11.743, 0.465, 17.293], [-13.337, -1.84, 17.065], [-7.69, 1.023, 17.244], [-14.104, 2.145, 17.166], [-15.837, -0.088, 17.357], [-10.095, 2.77, 16.87], [-18.208, 1.581, 17.331], [-12.508, 4.423, 17.158], [-7.694, 1.017, 19.388], [-10.091, 2.727, 19.487], [-11.712, 0.459, 19.436], [-13.373, -1.807, 19.39], [-12.532, 4.408, 19.416], [-14.149, 2.169, 19.408], [-15.806, -0.121, 19.46], [-16.606, 3.869, 19.395], [-18.219, 1.566, 19.451], [-9.705, 0.75, 19.348], [-12.118, 2.437, 19.432], [-13.754, 0.178, 19.424], [-15.392, -2.088, 19.385], [-14.573, 4.132, 19.378], [-16.188, 1.875, 19.484], [-17.817, -0.398, 19.436], [-11.328, -1.525, 19.422], [-20.26, 1.302, 19.455], [-9.699, 0.74, 21.58], [-12.135, 2.435, 21.58], [-13.758, 0.175, 21.58], [-15.382, -2.084, 21.58], [-14.57, 4.13, 21.58], [-16.194, 1.87, 21.58], [-17.818, -0.39, 21.58], [-11.323, -1.52, 21.58], [-20.254, 1.305, 21.58], [-16.6, 3.847, 21.581], [-11.729, 0.458, 21.581], [-13.352, -1.802, 21.581], [-7.669, 1.023, 21.581], [-14.164, 2.152, 21.581], [-15.788, -0.107, 21.581], [-10.105, 2.717, 21.581], [-18.224, 1.588, 21.581], [-12.541, 4.412, 21.581], [-7.669, 1.023, 23.693], [-10.105, 2.717, 23.693], [-11.729, 0.458, 23.693], [-13.353, -1.802, 23.693], [-12.541, 4.412, 23.693], [-14.164, 2.152, 23.693], [-15.788, -0.107, 23.693], [-16.6, 3.847, 23.693], [-18.224, 1.588, 23.693], [-9.699, 0.74, 23.693], [-12.135, 2.435, 23.693], [-13.758, 0.175, 23.693], [-15.382, -2.084, 23.693], [-14.57, 4.13, 23.693], [-16.194, 1.87, 23.693], [-17.818, -0.39, 23.693], [-11.323, -1.52, 23.693], [-20.254, 1.305, 23.693]]}, "structure_relaxed_by_DFT": {"cell_angstrom": [[-7.308, 5.084, 0.0], [-7.308, -5.084, 0.0], [0.0, 0.0, 29.193]], "elements": ["O", "O", "O", "O", "O", "O", "Zr", "Zr", "Zr", "Zr", "O", "O", "O", "O", "Zr", "Zr", "Zr", "Zr", "O", "O", "O", "O", "O", "O", "O", "O", "O", "O", "O", "O", "Zr", "Zr", "Zr", "Zr", "O", "O", "O", "O", "Zr", "Zr", "Zr", "Zr", "O", "O", "O", "O", "O", "O", "O", "O", "O", "O", "O", "O", "Zr", "Zr", "Zr", "Zr", "O", "O", "O", "O", "Zr", "Zr", "Zr", "Zr", "O", "O", "O", "O", "O", "O", "Ti", "Ti", "Ti", "Ti", "Ti", "Ti", "Ti", "Ti", "Ti", "N", "N", "N", "N", "N", "N", "N", "N", "N", "Ti", "Ti", "Ti", "Ti", "Ti", "Ti", "Ti", "Ti", "Ti", "N", "N", "N", "N", "N", "N", "N", "N", "N", "Ti", "Ti", "Ti", "Ti", "Ti", "Ti", "Ti", "Ti", "Ti", "N", "N", "N", "N", "N", "N", "N", "N", "N", "Ti", "Ti", "Ti", "Ti", "Ti", "Ti", "Ti", "Ti", "Ti", "N", "N", "N", "N", "N", "N", "N", "N", "N"], "positions_angstrom": [[-2.486, 1.207, 5.5], [-9.794, 1.207, 5.5], [-6.895, 3.432, 5.522], [-6.895, -1.652, 5.522], [-9.684, -1.245, 5.686], [-2.376, -1.245, 5.686], [-4.077, 0.016, 5.941], [-11.385, 0.016, 5.941], [-0.707, -0.075, 5.969], [-8.015, -0.075, 5.969], [-5.995, 0.846, 6.035], [-13.302, 0.846, 6.035], [-11.787, -1.805, 6.818], [-4.48, -1.805, 6.818], [-9.81, -2.55, 7.251], [-9.81, 2.534, 7.251], [-6.332, 2.565, 7.267], [-6.332, -2.519, 7.267], [-8.114, -3.813, 7.598], [-8.114, 1.271, 7.598], [-3.681, 0.742, 7.717], [-10.989, 0.742, 7.717], [-8.056, -1.252, 7.718], [-8.056, 3.832, 7.718], [-5.965, 1.264, 9.092], [-5.965, -3.821, 9.092], [-10.411, -1.83, 9.13], [-3.103, -1.83, 9.13], [-5.863, 3.813, 9.201], [-5.863, -1.271, 9.201], [-0.378, 0.022, 9.422], [-7.686, 0.022, 9.422], [-4.197, -0.018, 9.591], [-11.505, -0.018, 9.591], [-2.206, 0.711, 10.001], [-9.514, 0.711, 10.001], [-8.002, -1.837, 10.459], [-8.002, 3.22, 10.383], [-6.018, 2.54, 10.872], [-6.054, -2.534, 10.91], [-9.822, -2.532, 11.094], [-9.817, 2.533, 11.014], [-4.362, 1.282, 11.215], [-11.696, 1.256, 11.273], [-7.021, 0.667, 11.333], [-7.174, -4.324, 11.399], [-11.52, -1.255, 11.444], [-4.263, -1.27, 11.345], [-2.404, 1.304, 12.882], [-9.393, 1.262, 12.675], [-6.655, 3.266, 12.641], [-6.424, -1.818, 12.816], [-9.273, -1.241, 12.804], [-2.123, -1.303, 12.706], [-3.918, -0.044, 13.011], [-11.181, 0.105, 13.173], [-0.587, -0.018, 13.19], [-7.582, 0.059, 13.201], [-5.534, 0.822, 13.797], [-13.176, 0.222, 13.986], [-11.408, -1.851, 14.583], [-4.216, -2.992, 13.947], [-9.393, -2.068, 14.693], [-9.548, 2.466, 14.473], [-6.115, 2.759, 14.512], [-6.154, -2.849, 14.647], [-8.123, -3.695, 14.77], [-7.719, 1.453, 14.661], [-3.26, -0.679, 14.892], [-9.904, 0.199, 14.913], [-7.418, -1.21, 15.002], [-7.886, 3.8, 14.887], [-9.664, 0.332, 16.931], [-11.993, 2.041, 17.199], [-13.678, -0.203, 17.148], [-15.291, -2.455, 17.088], [-14.532, 3.784, 17.066], [-16.033, 1.423, 17.129], [-17.798, -0.721, 16.813], [-11.317, -1.906, 17.076], [-20.181, 0.88, 17.183], [-16.562, 3.411, 16.923], [-11.667, 0.073, 17.098], [-13.3, -2.209, 16.844], [-7.623, 0.635, 17.174], [-14.023, 1.777, 16.971], [-15.743, -0.493, 17.205], [-10.008, 2.348, 16.805], [-18.145, 1.204, 17.02], [-12.47, 4.026, 17.029], [-7.63, 0.619, 19.225], [-10.021, 2.335, 19.161], [-11.634, 0.064, 19.23], [-13.29, -2.191, 19.104], [-12.463, 4.025, 19.2], [-14.093, 1.775, 19.143], [-15.752, -0.495, 19.239], [-16.548, 3.457, 19.092], [-18.134, 1.195, 19.174], [-9.635, 0.352, 19.176], [-12.064, 2.046, 19.212], [-13.689, -0.212, 19.19], [-15.311, -2.474, 19.184], [-14.504, 3.743, 19.206], [-16.119, 1.486, 19.211], [-17.758, -0.78, 19.186], [-11.263, -1.915, 19.18], [-20.192, 0.918, 19.204], [-9.635, 0.35, 21.357], [-12.071, 2.045, 21.357], [-13.695, -0.215, 21.357], [-15.319, -2.474, 21.357], [-14.507, 3.74, 21.357], [-16.131, 1.48, 21.357], [-17.755, -0.78, 21.357], [-11.259, -1.91, 21.357], [-20.191, 0.915, 21.357], [-16.537, 3.457, 21.357], [-11.665, 0.068, 21.357], [-13.289, -2.192, 21.357], [-7.605, 0.633, 21.357], [-14.101, 1.762, 21.357], [-15.725, -0.497, 21.357], [-10.041, 2.327, 21.357], [-18.161, 1.198, 21.357], [-12.477, 4.022, 21.357], [-7.605, 0.633, 23.47], [-10.041, 2.327, 23.47], [-11.665, 0.068, 23.47], [-13.289, -2.192, 23.47], [-12.477, 4.022, 23.47], [-14.101, 1.762, 23.47], [-15.725, -0.497, 23.47], [-16.537, 3.457, 23.47], [-18.161, 1.198, 23.47], [-9.635, 0.35, 23.47], [-12.071, 2.045, 23.47], [-13.695, -0.215, 23.47], [-15.319, -2.474, 23.47], [-14.507, 3.74, 23.47], [-16.131, 1.48, 23.47], [-17.755, -0.78, 23.47], [-11.259, -1.91, 23.47], [-20.191, 0.915, 23.47]]}, "notes_on_the_results": {"warnings": ["Relaxed from where they part, the two sides would give 1.72 J/m². The work to part is less, since a side lies lower when it's relaxed as it was first made."]}, "run_times": ["search of a film's placings with PET-MAD (144 atoms): 218 s on 16 vCPUs (AMD EPYC).", "r²SCAN+rVV10 relaxation of a slab, 5 runs (72 to 144 atoms): 38 to 1,663 s each on 16 vCPUs (AMD EPYC).", "r²SCAN+rVV10 levels of a slab (144 atoms): 117 s on 16 vCPUs (Intel Xeon)."]}